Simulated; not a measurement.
{"series": "Ions by the loss of Me from MMe3(vinyl), in the gas", "what_changes": "the central atom, M", "about": "These values are gathered from the members' own records, and the series may have further members that aren't given here. A pair of members is compared in the methods that have both. The methods disagree on it if two put it in opposite orders, each by more than any stated margin, and it's otherwise too close to tell if one is within that margin. Signs are counted likewise. A percentage is null where the mean size is within the margin. Agreement between methods doesn't show that they're right.", "quantities": [{"quantity": "the threshold at 0 K of dissociative attachment, with the electron on what is lost, in eV", "methods_and_checks": ["A threshold is the least energy that an electron has to bring for the parts at rest, with no barrier or resonance calculated, and a negative one means that the step gives out energy. Single points in PySCF, in a triple-zeta basis with diffuse functions (quadruple zeta for CCSD(T)), on ωB97X-D3(BJ) structures, with a shared spin–orbit shift and, unless the value is vertical, zero-point energy. A member may never have been made. Each ion has the lowest form that any start reached. Other isomers weren't searched for, and may lie lower. Thresholds of attachment aren't checked against measurements."], "members": [{"member": "e⁻ + SiMe3(vinyl) → SiMe2(vinyl) + CH3⁻", "ωB97M-V": 3.89, "PBE0-D3(BJ)": 3.76, "r²SCAN-D4": 3.63, "B2GP-PLYP-D3(BJ)": 3.83, "CCSD(T)": 3.81}, {"member": "e⁻ + GeMe3(vinyl) → GeMe2(vinyl) + CH3⁻", "ωB97M-V": 3.33, "PBE0-D3(BJ)": 3.34, "r²SCAN-D4": 3.21, "B2GP-PLYP-D3(BJ)": 3.39, "CCSD(T)": 3.37}, {"member": "e⁻ + SnMe3(vinyl) → SnMe2(vinyl) + CH3⁻", "ωB97M-V": 2.92, "PBE0-D3(BJ)": 2.93, "r²SCAN-D4": 2.78, "B2GP-PLYP-D3(BJ)": 2.95, "CCSD(T)": 2.93}], "agreement": {"margin": 0.05, "all methods": {"on_each_member's_sign": {"agree": 3, "disagree": 0}, "on_each_pair's_order": {"agree": 3, "disagree": 0}}, "PBE0-D3(BJ) against ωB97M-V": {"on_each_member's_sign": {"agree": 3, "disagree": 0}, "on_each_pair's_order": {"agree": 3, "disagree": 0}, "mean_difference": -0.0367, "mean_absolute_difference_as_percent_of_the_mean_size": 1.5, "mean_absolute_difference_in_changes_between_members_as_percent_of_their_mean_size": 14.4}, "r²SCAN-D4 against ωB97M-V": {"on_each_member's_sign": {"agree": 3, "disagree": 0}, "on_each_pair's_order": {"agree": 3, "disagree": 0}, "mean_difference": -0.173, "mean_absolute_difference_as_percent_of_the_mean_size": 5.1, "mean_absolute_difference_in_changes_between_members_as_percent_of_their_mean_size": 14.4}, "B2GP-PLYP-D3(BJ) against ωB97M-V": {"on_each_member's_sign": {"agree": 3, "disagree": 0}, "on_each_pair's_order": {"agree": 3, "disagree": 0}, "mean_difference": 0.01, "mean_absolute_difference_as_percent_of_the_mean_size": 1.5, "mean_absolute_difference_in_changes_between_members_as_percent_of_their_mean_size": 12.4}, "CCSD(T) against ωB97M-V": {"on_each_member's_sign": {"agree": 3, "disagree": 0}, "on_each_pair's_order": {"agree": 3, "disagree": 0}, "mean_difference": -0.01, "mean_absolute_difference_as_percent_of_the_mean_size": 1.3, "mean_absolute_difference_in_changes_between_members_as_percent_of_their_mean_size": 12.4}}}, {"quantity": "the threshold at 0 K of dissociative ionisation, in eV", "methods_and_checks": ["A threshold is the least energy that an electron has to bring for the parts at rest, with no barrier or resonance calculated, and a negative one means that the step gives out energy. Single points in PySCF, in a triple-zeta basis with diffuse functions (quadruple zeta for CCSD(T)), on ωB97X-D3(BJ) structures, with a shared spin–orbit shift and, unless the value is vertical, zero-point energy. A member may never have been made. Each ion has the lowest form that any start reached. Other isomers weren't searched for, and may lie lower. The check that follows covers only the members that are marked as within it. On 16 measured thresholds of dissociative ionisation (of halomethanes, three hydrides and three carbonyls), ωB97M-V is off by a mean of 0.25 eV (2.1%), which passes the limit of 3% that was set beforehand, as do its trends."], "members": [{"member": "e⁻ + SiMe3(vinyl) → SiMe2(vinyl)⁺ + CH3 + 2 e⁻", "ωB97M-V": 9.94, "PBE0-D3(BJ)": 9.88, "r²SCAN-D4": 9.77, "B2GP-PLYP-D3(BJ)": 9.85, "CCSD(T)": 10.05}, {"member": "e⁻ + GeMe3(vinyl) → GeMe2(vinyl)⁺ + CH3 + 2 e⁻", "ωB97M-V": 9.56, "PBE0-D3(BJ)": 9.48, "r²SCAN-D4": 9.39, "B2GP-PLYP-D3(BJ)": 9.5, "CCSD(T)": 9.68}, {"member": "e⁻ + SnMe3(vinyl) → SnMe2(vinyl)⁺ + CH3 + 2 e⁻", "ωB97M-V": 9.23, "PBE0-D3(BJ)": 9.11, "r²SCAN-D4": 9.01, "B2GP-PLYP-D3(BJ)": 9.13, "CCSD(T)": 9.3}], "agreement": {"margin": 0.05, "all methods": {"on_each_member's_sign": {"agree": 3, "disagree": 0}, "on_each_pair's_order": {"agree": 3, "disagree": 0}}, "PBE0-D3(BJ) against ωB97M-V": {"on_each_member's_sign": {"agree": 3, "disagree": 0}, "on_each_pair's_order": {"agree": 3, "disagree": 0}, "mean_difference": -0.0867, "mean_absolute_difference_as_percent_of_the_mean_size": 0.9, "mean_absolute_difference_in_changes_between_members_as_percent_of_their_mean_size": 8.5}, "r²SCAN-D4 against ωB97M-V": {"on_each_member's_sign": {"agree": 3, "disagree": 0}, "on_each_pair's_order": {"agree": 3, "disagree": 0}, "mean_difference": -0.187, "mean_absolute_difference_as_percent_of_the_mean_size": 1.9, "mean_absolute_difference_in_changes_between_members_as_percent_of_their_mean_size": 7.0}, "B2GP-PLYP-D3(BJ) against ωB97M-V": {"on_each_member's_sign": {"agree": 3, "disagree": 0}, "on_each_pair's_order": {"agree": 3, "disagree": 0}, "mean_difference": -0.0833, "mean_absolute_difference_as_percent_of_the_mean_size": 0.9, "mean_absolute_difference_in_changes_between_members_as_percent_of_their_mean_size": 5.6}, "CCSD(T) against ωB97M-V": {"on_each_member's_sign": {"agree": 3, "disagree": 0}, "on_each_pair's_order": {"agree": 3, "disagree": 0}, "mean_difference": 0.1, "mean_absolute_difference_as_percent_of_the_mean_size": 1.0, "mean_absolute_difference_in_changes_between_members_as_percent_of_their_mean_size": 7.0}}}, {"quantity": "the threshold at 0 K of dissociative attachment, with the electron on what remains, in eV", "methods_and_checks": ["A threshold is the least energy that an electron has to bring for the parts at rest, with no barrier or resonance calculated, and a negative one means that the step gives out energy. Single points in PySCF, in a triple-zeta basis with diffuse functions (quadruple zeta for CCSD(T)), on ωB97X-D3(BJ) structures, with a shared spin–orbit shift and, unless the value is vertical, zero-point energy. A member may never have been made. Each ion has the lowest form that any start reached. Other isomers weren't searched for, and may lie lower. Thresholds of attachment aren't checked against measurements."], "members": [{"member": "e⁻ + SiMe3(vinyl) → SiMe2(vinyl)⁻ + CH3", "ωB97M-V": 2.89, "PBE0-D3(BJ)": 2.82, "r²SCAN-D4": 2.65, "B2GP-PLYP-D3(BJ)": 2.85, "CCSD(T)": 2.81}, {"member": "e⁻ + GeMe3(vinyl) → GeMe2(vinyl)⁻ + CH3", "ωB97M-V": 2.04, "PBE0-D3(BJ)": 2.04, "r²SCAN-D4": 1.81, "B2GP-PLYP-D3(BJ)": 2.05, "CCSD(T)": 2.04}, {"member": "e⁻ + SnMe3(vinyl) → SnMe2(vinyl)⁻ + CH3", "ωB97M-V": 1.27, "PBE0-D3(BJ)": 1.26, "r²SCAN-D4": 1.02, "B2GP-PLYP-D3(BJ)": 1.2, "CCSD(T)": 1.23}], "agreement": {"margin": 0.05, "all methods": {"on_each_member's_sign": {"agree": 3, "disagree": 0}, "on_each_pair's_order": {"agree": 3, "disagree": 0}}, "PBE0-D3(BJ) against ωB97M-V": {"on_each_member's_sign": {"agree": 3, "disagree": 0}, "on_each_pair's_order": {"agree": 3, "disagree": 0}, "mean_difference": -0.0267, "mean_absolute_difference_as_percent_of_the_mean_size": 1.3, "mean_absolute_difference_in_changes_between_members_as_percent_of_their_mean_size": 4.3}, "r²SCAN-D4 against ωB97M-V": {"on_each_member's_sign": {"agree": 3, "disagree": 0}, "on_each_pair's_order": {"agree": 3, "disagree": 0}, "mean_difference": -0.24, "mean_absolute_difference_as_percent_of_the_mean_size": 11.6, "mean_absolute_difference_in_changes_between_members_as_percent_of_their_mean_size": 1.2}, "B2GP-PLYP-D3(BJ) against ωB97M-V": {"on_each_member's_sign": {"agree": 3, "disagree": 0}, "on_each_pair's_order": {"agree": 3, "disagree": 0}, "mean_difference": -0.0333, "mean_absolute_difference_as_percent_of_the_mean_size": 1.9, "mean_absolute_difference_in_changes_between_members_as_percent_of_their_mean_size": 4.9}, "CCSD(T) against ωB97M-V": {"on_each_member's_sign": {"agree": 3, "disagree": 0}, "on_each_pair's_order": {"agree": 3, "disagree": 0}, "mean_difference": -0.04, "mean_absolute_difference_as_percent_of_the_mean_size": 1.9, "mean_absolute_difference_in_changes_between_members_as_percent_of_their_mean_size": 4.9}}}]}